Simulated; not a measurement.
{"formula": "Ca2MgGa2", "space_group": "C2/m", "property": "electric field gradients and quadrupole couplings", "method": {"name": "r²SCAN", "program": "dft", "known_error": "In our tests on 74 crystals, 83 quadrupole couplings of various elements lay typically 10% from the measured ones, and within 25% four times in five, though small ones can be far off."}, "notes": ["The gradients are for atoms at rest. Vzz is the tensor's principal value of largest size. A coupling is the size of eQVzz/h, for the isotope's tabulated quadrupole moment Q (Stone, IAEA, INDC(NDS)-0833, 2021). A site's number counts its element's sites in the structure's order."], "caution": "Some of these results are doubtful; see the notes after them.", "structure": {"cell": {"a": 11.657, "b": 4.514, "c": 10.967, "beta": 118.7}, "sites": [["Ca", "4i", 0.0094, 0, 0.1819], ["Ca", "4i", 0.1834, 0, 0.6038], ["Mg", "4i", 0.2777, 0, 0.1263], ["Ga", "4i", 0.3757, 0, 0.932], ["Ga", "4i", 0.4839, 0, 0.6092]], "relaxed_in": "r²SCAN", "starting_structure": "a calculated one from the Alexandria database"}, "values": {"sites": {"Ca1": {"Vzz_1e21_V_per_m2": 2.25, "asymmetry": 0.2, "isotope": "43Ca", "quadrupole_coupling_size_MHz": 2.22, "highest_NQR_line_MHz": 0.474}, "Ca2": {"Vzz_1e21_V_per_m2": -1.52, "asymmetry": 0.37, "isotope": "43Ca", "quadrupole_coupling_size_MHz": 1.5, "highest_NQR_line_MHz": 0.316}, "Mg": {"Vzz_1e21_V_per_m2": -0.51, "asymmetry": 0.55, "isotope": "25Mg", "quadrupole_coupling_size_MHz": 2.44, "highest_NQR_line_MHz": 0.694}, "Ga1": {"Vzz_1e21_V_per_m2": 3.31, "asymmetry": 0.51, "Vzz_axis": "at 66° to its shortest bond (to Ga)", "isotope": "69Ga", "quadrupole_coupling_size_MHz": 13.7, "highest_NQR_line_MHz": 7.13}, "Ga2": {"Vzz_1e21_V_per_m2": -2.42, "asymmetry": 0.55, "Vzz_axis": "towards a neighbouring Ga", "isotope": "69Ga", "quadrupole_coupling_size_MHz": 10.0, "highest_NQR_line_MHz": 5.25}}}, "ground_state": {"method": "r²SCAN", "program": "dft", "energy_above_hull_meV_per_atom": 23, "magnetic_order": "none"}, "notes_on_the_results": {"notes": ["At Ga2, a coarser mesh of k-points changes the gradient by 8%.", "By Löwdin's projections, Ga1's p orbital along the axis of Vzz holds 0.98 electrons, and the two across it 1.02 each on average; Ga2's p orbital along the axis of Vzz holds 0.87 electrons, and the two across it 0.96 each on average. These counts move charge from anions to cations, so they compare only between sites with like neighbours, and to about 0.03 electron. In our tests an imbalance of under 0.2 electron followed the gradient poorly.", "At Ca1, Ca2 and Mg, a coarser mesh of k-points may change the gradient by up to a quarter, or by 0.04 × 10²¹ V/m² where it is small."]}, "run_times": {"this_property": ["r²SCAN single point with electric field gradients, 2 runs (10 atoms): 25 s (810 k-points) and 39 s (1,512 k-points) on 16 vCPUs (AMD EPYC).", "r²SCAN single point (10 atoms, 432 k-points): 21 s on 16 vCPUs (AMD EPYC).", "Together these used 23 vCPU-minutes."]}}